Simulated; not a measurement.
{"formula": "NaPbMnO4", "space_group": "Imma", "property": "effective masses", "method": {"name": "r²SCAN+U without spin–orbit coupling or phonons, as the bare bands' conductivity masses, averaged over each edge's carriers at 300 K", "program": "The DFT code and BoltzTraP2 26.3.1", "known_error": "We have no test on magnets, whose masses depend strongly on the functional and the U."}, "notes": ["A carrier's mass is the harmonic mean over directions.", "The distance to the next band is the least at one k-point, among the states within 0.1 eV of the edge.", "Spin–orbit coupling on its heavy atoms can change the masses markedly.", "The moments are held in their order, which a real crystal may have lost at 300 K. Another order, even of nearly the same energy, can halve or double a heavy mass.", "These masses can depend strongly on the U, and with the same U two codes differed by a quarter in one of our tests. Real carriers in such a crystal may hop as small polarons, which are left out.", "Coordinates of k are in the reciprocal axes of the conventional cell.", "The remaining notes are on the crystal's structure and ground state.", "In our tests on oxides, the gap in r²SCAN with a U missed measured ones by 0.5 eV on average, and was about as often too wide as too narrow.", "r²SCAN+U can choose the wrong magnetic order, or give one to a crystal that really has none."], "caution": "Some of these results are doubtful; see the notes after them.", "values": {"electron_mass_mₑ": 0.42, "electron_masses_by_direction_mₑ": {"along b": 0.35, "along a": 0.43, "along c": 0.53}, "electron_density_of_states_mass_mₑ": 0.42, "effective_density_of_conduction_states_at_300_K_per_cm3": 6.9e+18, "conduction_bottom_at": "Γ", "distance_to_the_next_conduction_band_of_its_spin_eV": 1.23, "hole_mass_mₑ": 2.2, "hole_masses_by_direction_mₑ": {"along c": 1.4, "along a": 2.4, "along b": 4.9}, "hole_density_of_states_mass_mₑ": 3.2, "effective_density_of_valence_states_at_300_K_per_cm3": 1.4e+20, "valence_top_at": "zone-boundary point k = (0.5, 0, 0.5)", "distance_to_the_next_valence_band_of_its_spin_eV": 0.74}, "structure": {"cell": {"a": 5.936, "b": 6.528, "c": 9.7}, "sites": [["Na", "4e", 0, 0.25, 0.6493], ["Pb", "4a", 0, 0, 0], ["Mn", "4c", 0.25, 0.25, 0.25], ["O", "8h", 0, 0.0533, 0.2325], ["O", "8i", 0.2366, 0.25, 0.0099]], "relaxed_in": "r²SCAN+U (U = 1.7 eV on Mn)", "starting_structure": "a calculated one from the Alexandria database"}, "ground_state": {"method": "r²SCAN+U", "program": "dft", "energy_above_hull_meV_per_atom": 102, "magnetic_order": "antiferromagnetic"}, "notes_on_the_results": {"notes": ["The gap of these bands, 0.83 eV, is well under HSE06's, 1.83, but HSE06 can overstate the gaps of such compounds, so either may be the nearer."]}, "run_times": {"this_property": ["r²SCAN+U single point with band energies, 5 runs (14 atoms, 240 k-points, spin-polarised): from 34 s (bands at 88 k-points) to 2.5 min (bands at 290 k-points) on 16 vCPUs (Intel Xeon), summing to 5.1 min.", "BoltzTraP2, band interpolation and Boltzmann transport (14 atoms, 4 bands, 595 irreducible k-points): 8 s on 4 vCPUs (AMD EPYC).", "Together these used 82 vCPU-minutes."]}}